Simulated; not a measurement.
{"formula": "TiPt", "space_group": "Pm-3m", "property": "optical response and colour of a metal", "method": {"name": "r²SCAN", "program": "dft", "known_error": "In our tests on 21 metals, its reflectance near 633 nm missed the measured one by 4 percentage points in the median, but by 19 to 28 in copper, TiN and AuAl₂, and in an earlier test by 38 in VN."}, "notes": ["The spectrum is that of independent particles, without local fields or spin–orbit coupling. The free electrons' damping isn't calculated, but taken as 0.1 eV. The transitions between bands are smeared by 0.1 eV, and their lifetimes, which would smooth peaks and dips, are left out.", "A reflectance is a flat surface's at normal incidence, and the colour is that of its mirror reflection in daylight. They and ε are means over polarisations. The film is free-standing and has that mean ε, and the sunlight is AM1.5G. The sphere is far smaller than the wavelength, and a value for a range is a mean over photon energy. The dip is the lowest clear local minimum from 390 to 750 nm, and its place is only rough.", "The lowest plasmon is taken as the first energy at which ε₁ rises through zero with an ε₂ under 2, or under 5 if that zero is sharp. The strongest peak of energy loss can lie far higher. Over 8 eV ε₁ often grazes zero, so the plasmon can be many eV wide, and another zero could have counted. Its energy hasn't been tested against measurement.", "The remaining notes are on the crystal's structure and ground state.", "A real form can lie above another if it is made at high pressure or temperature. DFT can also misrank two forms, as r²SCAN puts rutile above anatase, and hcp Co above bcc."], "values": {"unscreened_plasma_energy_of_free_electrons_eV": 6.27, "lowest_plasmon_eV": 11.23, "interband_onset_eV": null, "reflectance_percent": {"450 nm": 33, "550 nm": 29, "633 nm": 48, "650 nm": 56}, "permittivity_at_633_nm": {"ε1": -2.9, "ε2": 5.1}, "dip_in_reflectance": {"wavelength_nm": 550, "reflectance_percent": 29}, "interband_ε2": {"0.5 eV": 79, "0.75 eV": 57, "1 eV": 31, "1.25 eV": 16, "1.5 eV": 7.0, "2 eV": 4.8, "3 eV": 8.4, "5 eV": 12}, "plasmonic_quality_−ε1/ε2_at_633_nm": 0.58, "colour_CIELAB": {"L*": 64, "a*": 12, "b*": 0, "C*": 12}, "sunlight_absorbed_by_an_opaque_piece_percent": 37, "daylight_through_a_10_nm_film_percent": 54, "absorption_of_a_small_sphere_in_water_um2_per_um3": {"400 to 700 nm": 22, "700 to 1350 nm": 4.0}, "mean_interband_ε2_from_800_to_2500_nm": 35}, "structure": {"cell": {"a": 3.161}, "sites": [["Ti", "1a", 0, 0, 0], ["Pt", "1b", 0.5, 0.5, 0.5]], "relaxed_in": "r²SCAN", "starting_structure": "a calculated one from the Materials Project"}, "ground_state": {"method": "r²SCAN", "program": "dft", "energy_above_hull_meV_per_atom": 172, "magnetic_order": "none"}, "notes_on_the_results": {"notes": ["The mean ε₁ first rises through zero at 2.11 eV, but with an ε₂ of 5.8 that is too damped to count as a plasmon. The lowest zero that is sharp, or has little loss, is the plasmon at 11.23 eV.", "Up to 8 eV, the mean ε₂ of the transitions between bands has local peaks of 23 at 4.0 eV and 10 at 6.8 eV. It is already over 1 at 0.3 eV, the lowest energy that is looked at, so no onset is given. A clear window, in which it stays under 1 just above the plasmon, is looked for only where the plasmon lies under 5 eV.", "Between 0.5 and 5 eV, a small sphere of it in water absorbs with its most prominent peak at 1.93 eV, where its cross-section for each volume is 41 μm² per μm³ and ε is −3.7 + 5.0i. The sphere's plasmon needs ε₁ near −3.5 and a small ε₂.", "The remaining notes are on the crystal's structure and ground state.", "The crystal lies 172 meV per atom above another structure of this formula, one built by analogy in space group P2_1/m."]}, "run_times": {"this_property": ["r²SCAN single point with independent-particle optics (2 atoms, 2,048 k-points, 21 empty bands): 7 s on 4 vCPUs (AMD EPYC 9R05)."]}}